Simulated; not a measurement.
{"formula": "Sr4Ni3O9", "space_group": "P321", "property": "relaxed structure and formation energy", "method": {"name": "r²SCAN+U (U = 2.4 eV on Ni)", "program": "dft", "known_error": "On oxides and halides with a U in our tests, it missed measured formation enthalpies by 0.03 eV per atom and volumes by 1% on average. Its competing phases and elements may have used one too. Put on one zero, their energies agreed within 0.13 meV per atom in nine of ten, but about one magnetic run in fifty ended in another state."}, "notes": ["A learned potential took the relaxation's first steps, and DFT finished it. No distortion of lower symmetry was looked for, except any that an order of spins or orbitals brings, so the crystal may be unstable against one.", "The hull is built from a list of measured and predicted phases of these elements, in the same method. Most of those were relaxed by a learned potential and then loosely by DFT, which in a few left the potential's cell as it was.", "The energies of the metals with a U, and of O₂, F₂ and Cl₂, each have a shift that is fitted to measured formation enthalpies.", "A label such as Sr1 counts that element's sites, in the structure's order.", "The formation energy is relative to fcc Sr (ferromagnetic in r²SCAN, unlike the real metal; the moments lower that metal by about 8 meV per Sr atom), Ni's fitted energy and O₂'s fitted energy.", "Our list of phases has no other structure of this formula, so none was compared.", "The relaxed crystal is itself among the listed phases, one from the Materials Project.", "In our tests on oxides of divalent Mn or Ni, the gap in r²SCAN with a U was mostly too narrow, by up to 1.8 eV.", "r²SCAN+U can choose the wrong magnetic order, or give one to a crystal that really has none."], "caution": "Some of these results are doubtful; see the notes after them.", "values": {"formation_energy_eV_per_atom": -2.105, "energy_above_hull_meV_per_atom": 0, "band_gap_eV": 1.64, "gap_is_direct": false, "least_direct_gap_eV": 1.69, "density_g_per_cm3": 5.55, "volume_Å3_per_atom": 12.53, "magnetic_order": "ferrimagnetic", "kind_of_order_is_decided_in_this_method": false, "net_moment_μB_per_formula_unit": 0.67, "dimensions_of_bonding": 3, "is_polar": false, "nearest_neighbours_Å": {"Ni–O": 1.83, "Sr–O": 2.43}, "neighbours": {"Sr1": "8 O at 2.46 to 2.67 Å", "Sr2": "10 O at 2.54 to 2.86 Å", "Sr3": "9 O at 2.43 to 2.88 Å", "Ni1 and Ni5": "6 O at 2.07 to 2.22 Å [distorted NiO₆ trigonal prism]", "Ni2, Ni3 and Ni4": "6 O at 1.83 to 1.92 Å [NiO₆ octahedron, angles 81 to 97°]", "O1 and O3": "2 Ni at 1.88 to 1.92 Å (81 to 82° apart) and 4 Sr at 2.53 to 2.72 Å", "O2, O4 and O5": "2 Ni (1 at 1.83 to 1.86 and 1 at 2.07 to 2.22 Å) (Ni–O–Ni 82 to 83°) and 4 Sr at 2.43 to 2.88 Å"}, "shortest_distances_of_other_pairs_Å": {"Ni–Ni": 2.48, "Sr–Ni": 3.11, "Sr–Sr": 3.5}, "lowest_mixture_of_other_formulas": [{"formula": "Sr3Ni2O6", "space_group": "R-3c", "share_of_atoms": 0.688, "formation_energy_eV_per_atom": -2.205, "structure_is_by_analogy": true}, {"formula": "SrNiO3", "space_group": "Pnma", "share_of_atoms": 0.312, "formation_energy_eV_per_atom": -1.87, "structure_is_from": "our own calculations"}], "energy_above_that_mixture_meV_per_atom": -5}, "structure": {"cell": {"a": 9.453, "c": 7.77}, "sites": [["Sr", "3e", 0.3601, 0, 0], ["Sr", "3f", 0.3323, 0, 0.5], ["Sr", "6g", 0.0245, 0.6923, 0.2497], ["Ni", "1a", 0, 0, 0], ["Ni", "2c", 0, 0, 0.3407], ["Ni", "2d", "1/3", "2/3", 0.0966], ["Ni", "2d", "1/3", "2/3", 0.417], ["Ni", "2d", "1/3", "2/3", 0.7469], ["O", "3f", 0.8499, 0, 0.5], ["O", "6g", 0.0135, 0.1651, 0.8006], ["O", "6g", 0.1732, 0.5197, 0.2572], ["O", "6g", 0.1816, 0.6729, 0.5591], ["O", "6g", 0.1835, 0.6834, 0.9581]], "relaxed_in": "r²SCAN+U (U = 2.4 eV on Ni)", "before_relaxation": {"source": "a calculated one from the Materials Project", "space_group": "P321", "cell": {"a": 9.543, "c": 7.834}, "sites": [["Sr", "3e", 0.3593, 0, 0], ["Sr", "3f", 0.3321, 0, 0.5], ["Sr", "6g", 0.0242, 0.6914, 0.2507], ["Ni", "1a", 0, 0, 0], ["Ni", "2c", 0, 0, 0.3406], ["Ni", "2d", "1/3", "2/3", 0.1003], ["Ni", "2d", "1/3", "2/3", 0.4212], ["Ni", "2d", "1/3", "2/3", 0.76], ["O", "3f", 0.8499, 0, 0.5], ["O", "6g", 0.0108, 0.1639, 0.8008], ["O", "6g", 0.1732, 0.5195, 0.2589], ["O", "6g", 0.1811, 0.6722, 0.5615], ["O", "6g", 0.1841, 0.6833, 0.9587]]}}, "notes_on_the_results": {"notes": ["The lowest orders that were compared lie within 1 meV per magnetic atom of each other, so in this method the crystal would order only below about 10 K, if at all, unless other pairs of spins couple more strongly.", "Through its 8 O, Sr1 shares faces with 4 Sr and 2 Ni, edges with 4 Sr and 3 Ni, and corners with 4 Sr and 4 Ni. Through its 10 O, Sr2 shares faces with 6 Sr and 4 Ni, edges with 2 Sr and 2 Ni, and corners with 6 Sr and 4 Ni. Through its 9 O, Sr3 shares faces with 6 Sr and 3 Ni, edges with 2 Sr and 2 Ni, and corners with 4 Sr and 5 Ni. Through their 6 O, Ni1 and Ni5 each share faces with 2 Ni, edges with 9 Sr, and corners with 6 Sr. Through their 6 O, Ni2 to Ni4 each share faces with 6 Sr and 2 Ni, and corners with 6 Sr.", "The magnetic order is undecided, since the lowest states are too close to rank with confidence.", "Occupations of the d shells' natural orbitals, out of 1 for each spin, with U = 2.4 eV on Ni: Ni1, majority 1.00 × 4, 0.99 and minority 0.99 × 3, 0.15 × 2; Ni2, 1.00, 0.99 × 2, 0.54 × 2 in both spins; Ni3, 1.00 × 3, 0.54 × 2 in both spins; Ni4, majority 1.00 × 3, 0.54 × 2 and minority 1.00 × 3, 0.53 × 2. Other sites are left out.", "The electrons with a U may settle in several states, and this is the lowest that a search found in this cell.", "The band gap is indirect, from a point near k = (0.34, 0.3, 0.32) to Γ. Both edges of the gap belong to the minority spin. The least direct gap within one spin lies at a point near k = (0, 0, 0.17). Here k is in the reciprocal axes of the conventional cell."]}, "run_times": {"relaxation_and_ground_state": ["The learned potential PET-OMat, first guess at the structure, which DFT may not use (48 atoms): 9 s on 4 vCPUs (Intel Xeon).", "r²SCAN+U single point, 9 runs (48 atoms, spin-polarised): from 64 s (9 k-points, light settings) to 6.1 min (18 k-points) on 4 vCPUs, summing to 26 min.", "r²SCAN+U single point, 18 runs (spin-polarised): from 14 s (48 atoms, 9 k-points, light settings) to 3.3 min (96 atoms, 24 k-points, light settings) on 16 vCPUs (AMD EPYC), summing to 19 min.", "r²SCAN+U single point (96 atoms, 18 k-points, spin-polarised, light settings): 7 s on one H100 GPU.", "r²SCAN+U search for the lowest filling of the orbitals, 3 runs (48 atoms, 9 k-points, spin-polarised, light settings): 76 s to 13 min each on 4 vCPUs (AMD EPYC), summing to 25 min.", "r²SCAN+U relaxation (48 atoms, 18 k-points, spin-polarised, 6 steps): 51 s on 16 vCPUs (AMD EPYC).", "r²SCAN+U single point (48 atoms, 18 k-points, light settings): 79 s on 4 vCPUs (Intel Xeon 6975P-C).", "r²SCAN+U single point with band energies, 2 runs (48 atoms, 72 k-points, spin-polarised): 2.4 min (bands at 52 k-points) and 2.5 min (bands at 66 k-points) on 16 vCPUs (AMD EPYC).", "Together these used 10 vCPU-hours and 7 s of an H100."]}}